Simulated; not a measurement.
{"formula": "CuCdSnO4", "space_group": "Imma", "property": "effective masses", "method": {"name": "r²SCAN without spin–orbit coupling or phonons, as the bare bands' conductivity masses, averaged over each edge's carriers at 300 K", "program": "The DFT code and BoltzTraP2 26.3.1", "known_error": "We have no test on magnets or on bands as narrow as its holes', whose masses depend strongly on the functional, and whose real carriers often hop as small polarons."}, "notes": ["A carrier's mass is the harmonic mean over directions.", "The distance to the next band is the least at one k-point, among the states within 0.1 eV of the edge.", "The masses are averaged over magnetic domains.", "The moments are held in their order, which a real crystal may have lost at 300 K. Another order, even of nearly the same energy, can halve or double a heavy mass.", "The remaining notes are on the crystal's structure and ground state.", "r²SCAN can choose the wrong magnetic order, or give one to a crystal that really has none."], "caution": "Some of these results are doubtful; see the notes after them.", "structure": {"cell": {"a": 5.926, "b": 6.254, "c": 9.653}, "sites": [["Cu", "4c", 0.25, 0.25, 0.25], ["Cd", "4e", 0, 0.25, 0.6589], ["Sn", "4a", 0, 0, 0], ["O", "8h", 0, 0.0423, 0.2157], ["O", "8i", 0.2272, 0.25, 0.9902]], "relaxed_in": "r²SCAN", "starting_structure": "a calculated one from the Alexandria database"}, "values": {"electron_mass_mₑ": 0.28, "electron_masses_by_direction_mₑ": {"along b": 0.25, "along a": 0.29, "along c": 0.31}, "electron_density_of_states_mass_mₑ": 0.28, "effective_density_of_conduction_states_at_300_K_per_cm3": 3.6e+18, "distance_to_the_next_conduction_band_of_its_spin_eV": 0.48, "hole_mass_mₑ": 4.9, "hole_masses_by_direction_mₑ": {"along c": 2.9, "along b": 7.1, "along a": 8.1}, "hole_density_of_states_mass_mₑ": 6.7, "effective_density_of_valence_states_at_300_K_per_cm3": 4.4e+20, "distance_to_the_next_valence_band_of_its_spin_eV": 0.0}, "ground_state": {"method": "r²SCAN", "program": "dft", "energy_above_hull_meV_per_atom": 36, "magnetic_order": "antiferromagnetic"}, "notes_on_the_results": {"notes": ["The gap of these bands, 0.99 eV, is well under HSE06's, 2.52, but HSE06 can overstate the gaps of such compounds, so either may be the nearer.", "The magnetic cell is twice as large as the crystal's primitive cell. That folds the bands, so the next band can be the same one, brought from another wavevector.", "The remaining notes are on the crystal's structure and ground state.", "Without a U, the gap in r²SCAN of a compound with moments on an open d shell can be several times too narrow."]}, "run_times": {"this_property": ["r²SCAN single point with band energies, 7 runs (28 atoms, 128 k-points, spin-polarised): from 59 s (bands at 1 k-point) to 9.2 min (bands at 320 k-points) on 16 vCPUs, summing to 26 min.", "BoltzTraP2, band interpolation and Boltzmann transport (28 atoms, 10 bands, 549 irreducible k-points): 17 s on 4 vCPUs (AMD EPYC).", "Together these used 7.0 vCPU-hours."]}}